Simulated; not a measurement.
{"material": "P6₃/mmc Ti₂AlC(0001) on P6₃/mmc Sm(0001)", "family": "joints between two conductors", "design": {"substrate": "Sm", "film": "Ti2AlC", "fit": 1}, "method": "One abrupt interface between two stoichiometric slabs in vacuum, at 0 K, with the film strained to the substrate. Indices are on the axes of each space group's standard setting. Each crystal was relaxed beforehand in r²SCAN+rVV10 in VASP. The learned potential PET-MAD ranked its faces and endings, and with D3 chose the arrangement, and but for magnetic metals and some other magnets set the film's thinning and inner displacements and each slab's far face, which DFT holds as they are. r²SCAN+rVV10 in our DFT code (PAW, 480 eV, dipole correction) relaxed up to 6 Å on each side of the interface, and the same atoms of each slab alone, for up to three pairs of endings. The values are those of the pair with the highest work of separation less the cost of its two cuts, which is the potential's less what the bare slabs gain in DFT.", "check_against_measurements": {"summary": "The works were compared with published values for 30 pairs. The 6 pairs of solid elements, whose values rest on estimated surface energies, were 0.27 J/m² off (root mean square), but the 24 of a metal on a carbide, nitride or boride, mostly measured as liquid drops and then raised by 28% (the median by which the solid metals' calculated surface energies exceed their liquids' measured surface tensions), were 1.3 J/m² too high on average, and their differences hardly beat predicting none (1.15 against 1.26 J/m²). The work functions of 41 faces, nearly all of elements, were 0.31 eV off, and 0.11 eV too low on average. Works between other compounds, and the distance, are unchecked. About a fifth of the library was added after this comparison: most of its magnets, ordered alloys and semimetals, every crystal of over 24 atoms, and those with Pr, Nd or a noble gas.", "properties": {"work of separation": {"bar": "missed, with an error in a change of 1.18 J/m², against a bar of 0.45 and 1.44 for predicting no change", "least_change_taken_as_resolved": "1.45 J/m²"}, "contact potential": {"bar": "missed, with an error in a change of 0.41 eV, against a bar of 0.30 and 0.82 for predicting no change", "least_change_taken_as_resolved": "0.45 eV"}}}, "known_limit": "Where our DFT code holds a lanthanide's 4f shell in the core, it uses pslibrary's PAW files with an added f projector. That projector was set by agreement with VASP, so a repeat in VASP isn't wholly independent.", "warnings": ["The 4f electrons of Sm are held in the core, as for a trivalent atom, by pslibrary's PAW files with an added f projector that was set by agreement with VASP.", "Nothing tests how far the two crystals would react in time, or whether this interface could be grown. Other faces, endings or oxygen contents can give very different values."], "substrate": {"formula": "Sm", "space_group": "P6_3/mmc", "lattice_lengths_A": [3.631, 3.631, 11.685], "face": "(0001)", "cells_in_the_ending": 1, "outer_planes_before_relaxing": "Sm, Sm at 2.9 Å", "bare_work_function_eV": 3.37}, "film": {"formula": "Ti2AlC", "space_group": "P6_3/mmc", "lattice_lengths_A": [3.052, 3.052, 13.682], "face": "(0001)", "cells_in_the_ending": 1, "outer_planes_before_relaxing": "Ti, C at 1.1 Å, Ti at 2.3 Å", "on_the_relaxed_bare_face": "each element's outermost atom lies at a depth of 0.0 Å for Ti, 1.1 Å for C and 4.6 Å for Al", "note": "The lattice lengths are the unstrained crystal's, and the bare levels the strained film's.", "bare_work_function_eV": 4.81}, "fit": "13 cells of Ti₂AlC(0001) on 9 of Sm(0001), with [2-750] along [11-20], in 102.8 Å² and 140 atoms; the film is strained by −1.0% and −1.0% in the plane and +0.6% along its normal", "values": {"work_of_separation_J_per_m2": 3.03, "shortest_distance_across_A": 3.01, "contact_potential_eV": 1.44}, "standard_errors": {}, "definitions": {"work_of_separation_J_per_m2": "The energy to part the interface into two relaxed slabs, with the film still strained.", "shortest_distance_across_A": "The shortest distance between an atom of the substrate and one of the film.", "contact_potential_eV": "The film's work function less the substrate's, on the bare faces that join."}, "search": ["the learned potential PET-MAD, with D3's dispersion, relaxed 32 placings of 2 pairs of endings, and has a work of separation of 3.19 J/m² for this one", "Sm ends, before relaxing and in one cell of its face, in Sm, Sm at 2.9 Å", "Ti₂AlC ends, before relaxing and in one cell of its face, in Ti, C at 1.1 Å, Ti at 2.3 Å", "the potential has no spin, and was given Y in place of Sm"], "other_endings": ["in the same DFT with Ti₂AlC ending in Al, Ti at 2.3 Å, which ranks 0.57 J/m² behind: contact potential +0.88 eV and work of separation 2.46 J/m², with a bare work function of 4.25 eV for Ti₂AlC and Al–Sm nearest across (its joined cell's furthest atom, of Al, moved 0.49 Å)"], "bonding": "shortest distance across 3.01 Å (Ti–Sm, the film's atom first); contacts within 1.17 times their covalent radii and 0.7 Å of both atoms' shortest: Ti–Sm 20.4 per nm² at 3.01–3.69 Å", "structure": {"cell_A": [[10.894, 0.0, 0.0], [-5.447, 9.435, 0.0], [0.0, 0.0, 35.84]], "symbols": "Sm Sm Sm Sm Sm Sm Sm Sm Sm Sm Sm Sm Sm Sm Sm Sm Sm Sm Sm Sm Sm Sm Sm Sm Sm Sm Sm Sm Sm Sm Sm Sm Sm Sm Sm Sm Al Ti C Ti Al Ti C Ti Al Ti C Ti Al Ti C Ti Al Ti C Ti Al Ti C Ti Al Ti C Ti Al Ti C Ti Al Ti C Ti Al Ti C Ti Al Ti C Ti Al Ti C Ti Al Ti C Ti Al Ti C Ti Al Ti C Ti Al Ti C Ti Al Ti C Ti Al Ti C Ti Al Ti C Ti Al Ti C Ti Al Ti C Ti Al Ti C Ti Al Ti C Ti Al Ti C Ti Al Ti C Ti Al Ti C Ti", "substrate_atoms": 36, "positions_from_the_learned_potential_A": [[0.0, 2.09, 6.53], [0.01, 0.0, 9.32], [1.82, 1.05, 12.26], [0.01, 0.08, 15.1], [-1.81, 5.23, 6.53], [-1.81, 3.15, 9.32], [-0.0, 4.19, 12.24], [9.02, 3.2, 15.11], [-3.63, 8.38, 6.53], [-3.63, 6.29, 9.32], [-1.83, 7.33, 12.26], [7.18, 6.27, 15.1], [3.63, 2.09, 6.53], [3.64, 0.0, 9.32], [5.44, 1.03, 12.24], [-1.77, 9.38, 15.11], [1.82, 5.23, 6.53], [1.82, 3.15, 9.32], [3.63, 4.2, 12.24], [1.83, 3.15, 15.13], [0.0, 8.38, 6.53], [0.01, 6.29, 9.32], [1.81, 7.34, 12.24], [0.01, 6.27, 15.12], [7.26, 2.09, 6.53], [7.27, 0.0, 9.32], [9.09, 1.06, 12.24], [7.32, 0.03, 15.1], [5.45, 5.23, 6.53], [5.45, 3.15, 9.32], [7.24, 4.2, 12.24], [5.42, 3.08, 15.1], [3.63, 8.38, 6.53], [3.64, 6.29, 9.32], [5.44, 7.35, 12.27], [3.59, 6.31, 15.12], [2.17, 3.54, 29.31], [1.75, 5.24, 27.06], [3.42, 4.76, 25.89], [2.17, 3.55, 24.74], [1.75, 5.24, 22.48], [2.16, 3.56, 20.21], [3.43, 4.76, 19.05], [1.75, 5.24, 17.88], [0.08, 5.72, 29.31], [-0.35, 7.42, 27.06], [1.33, 6.93, 25.89], [0.07, 5.72, 24.74], [-0.35, 7.42, 22.48], [0.08, 5.72, 20.21], [1.32, 6.93, 19.05], [-0.35, 7.46, 17.92], [-0.76, 2.82, 29.31], [-1.19, 4.51, 27.06], [0.49, 4.03, 25.89], [-0.77, 2.82, 24.74], [-1.19, 4.52, 22.48], [-0.77, 2.82, 20.21], [0.49, 4.03, 19.05], [-1.16, 4.53, 17.9], [-2.02, 7.9, 29.31], [3.0, 0.16, 27.06], [-0.77, 9.11, 25.89], [-2.02, 7.9, 24.74], [3.0, 0.16, 22.48], [-2.01, 7.91, 20.24], [-0.78, 9.14, 19.06], [2.96, 0.19, 17.95], [-2.86, 5.0, 29.31], [-3.28, 6.69, 27.06], [-1.61, 6.21, 25.89], [-2.86, 5.0, 24.74], [-3.28, 6.69, 22.48], [-2.85, 4.99, 20.22], [-1.58, 6.21, 19.07], [-3.24, 6.71, 17.96], [7.2, 2.09, 29.31], [6.77, 3.79, 27.06], [8.45, 3.3, 25.89], [7.19, 2.09, 24.74], [6.77, 3.79, 22.48], [7.19, 2.09, 20.2], [8.46, 3.29, 19.04], [6.82, 3.8, 17.88], [1.33, 0.64, 29.31], [0.91, 2.34, 27.06], [2.58, 1.85, 25.89], [1.33, 0.64, 24.74], [0.91, 2.34, 22.48], [1.31, 0.65, 20.24], [2.57, 1.87, 19.07], [0.87, 2.31, 17.92], [5.94, 7.17, 29.31], [5.52, 8.87, 27.06], [-3.7, 8.38, 25.89], [5.94, 7.18, 24.74], [5.52, 8.87, 22.48], [5.94, 7.16, 20.24], [-3.7, 8.39, 19.09], [5.51, 8.81, 17.95], [5.1, 4.27, 29.31], [4.68, 5.96, 27.06], [6.36, 5.48, 25.89], [5.1, 4.27, 24.74], [4.68, 5.97, 22.48], [5.11, 4.27, 20.21], [6.38, 5.47, 19.06], [4.72, 5.94, 17.92], [4.27, 1.37, 29.31], [3.84, 3.06, 27.06], [5.52, 2.58, 25.89], [4.26, 1.37, 24.74], [3.84, 3.06, 22.48], [4.26, 1.39, 20.22], [5.52, 2.59, 19.04], [3.82, 3.07, 17.9], [3.85, 9.35, 29.31], [8.87, 1.61, 27.06], [-0.35, 1.13, 25.89], [3.84, 9.35, 24.74], [8.87, 1.61, 22.48], [3.82, 9.34, 20.22], [-0.36, 1.11, 19.06], [8.86, 1.57, 17.88], [3.01, 6.45, 29.31], [2.58, 8.14, 27.06], [4.26, 7.66, 25.89], [3.0, 6.45, 24.74], [2.58, 8.15, 22.48], [3.0, 6.44, 20.22], [4.25, 7.63, 19.07], [2.58, 8.11, 17.89], [0.91, 8.62, 29.31], [5.94, 0.88, 27.06], [7.61, 0.4, 25.89], [0.91, 8.63, 24.74], [5.94, 0.89, 22.48], [0.91, 8.63, 20.21], [7.6, 0.39, 19.04], [5.91, 0.91, 17.87]], "relaxed_positions_A": [[0.0, 2.09, 6.53], [0.01, 0.0, 9.32], [1.82, 1.06, 12.25], [0.01, 0.04, 15.08], [-1.81, 5.23, 6.53], [-1.81, 3.15, 9.32], [-0.01, 4.19, 12.26], [9.05, 3.19, 15.12], [-3.63, 8.38, 6.53], [-3.63, 6.29, 9.32], [-1.84, 7.34, 12.23], [7.23, 6.28, 15.07], [3.63, 2.09, 6.53], [3.64, 0.0, 9.32], [5.44, 1.06, 12.25], [-1.78, 9.42, 15.09], [1.82, 5.23, 6.53], [1.82, 3.15, 9.32], [3.62, 4.21, 12.27], [1.79, 3.17, 15.12], [0.0, 8.38, 6.53], [0.01, 6.29, 9.32], [1.79, 7.35, 12.25], [0.03, 6.3, 15.11], [7.26, 2.09, 6.53], [7.27, 0.0, 9.32], [9.08, 1.06, 12.25], [7.31, 0.0, 15.11], [5.45, 5.23, 6.53], [5.45, 3.15, 9.32], [7.24, 4.2, 12.25], [5.42, 3.12, 15.12], [3.63, 8.38, 6.53], [3.64, 6.29, 9.32], [5.42, 7.36, 12.25], [3.62, 6.27, 15.11], [2.17, 3.54, 29.4], [1.74, 5.23, 27.16], [3.42, 4.75, 25.99], [2.16, 3.54, 24.83], [1.74, 5.23, 22.58], [2.16, 3.55, 20.3], [3.42, 4.75, 19.13], [1.75, 5.24, 17.96], [0.07, 5.71, 29.4], [-0.35, 7.41, 27.16], [1.32, 6.92, 25.99], [0.07, 5.72, 24.83], [-0.35, 7.41, 22.58], [0.08, 5.72, 20.3], [1.33, 6.93, 19.13], [-0.35, 7.44, 18.0], [-0.77, 2.81, 29.4], [-1.19, 4.5, 27.16], [0.49, 4.02, 25.99], [-0.77, 2.81, 24.83], [-1.19, 4.51, 22.58], [-0.77, 2.82, 20.3], [0.49, 4.03, 19.13], [-1.18, 4.53, 17.98], [-2.02, 7.89, 29.4], [3.0, 0.15, 27.16], [-0.77, 9.1, 25.99], [-2.03, 7.89, 24.83], [3.0, 0.15, 22.58], [-2.02, 7.9, 20.31], [-0.77, 9.12, 19.13], [2.97, 0.17, 18.02], [-2.86, 4.99, 29.4], [-3.29, 6.68, 27.16], [-1.61, 6.2, 25.99], [-2.87, 4.99, 24.83], [-3.29, 6.69, 22.58], [-2.85, 4.99, 20.3], [-1.59, 6.21, 19.14], [-3.26, 6.71, 18.02], [7.2, 2.08, 29.4], [6.77, 3.78, 27.16], [8.45, 3.3, 25.99], [7.19, 2.09, 24.83], [6.77, 3.78, 22.58], [7.19, 2.09, 20.29], [8.46, 3.3, 19.13], [6.79, 3.8, 17.98], [1.33, 0.63, 29.4], [0.9, 2.33, 27.16], [2.58, 1.84, 25.99], [1.32, 0.64, 24.83], [0.9, 2.33, 22.58], [1.32, 0.64, 20.31], [2.58, 1.86, 19.14], [0.88, 2.32, 17.99], [5.94, 7.16, 29.4], [5.51, 8.86, 27.16], [-3.7, 8.38, 25.99], [5.93, 7.17, 24.83], [5.51, 8.86, 22.58], [5.94, 7.17, 20.31], [-3.7, 8.38, 19.16], [5.51, 8.84, 18.02], [5.1, 4.26, 29.4], [4.68, 5.96, 27.16], [6.35, 5.47, 25.99], [5.09, 4.26, 24.83], [4.68, 5.96, 22.58], [5.1, 4.27, 20.3], [6.37, 5.48, 19.14], [4.7, 5.95, 18.0], [4.26, 1.36, 29.4], [3.84, 3.05, 27.16], [5.51, 2.57, 25.99], [4.26, 1.36, 24.83], [3.84, 3.06, 22.58], [4.26, 1.38, 20.3], [5.52, 2.58, 19.12], [3.83, 3.07, 17.98], [3.84, 9.34, 29.4], [8.87, 1.6, 27.16], [-0.35, 1.12, 25.99], [3.84, 9.34, 24.83], [8.87, 1.6, 22.58], [3.83, 9.35, 20.3], [-0.35, 1.12, 19.14], [8.87, 1.6, 17.98], [3.01, 6.44, 29.4], [2.58, 8.13, 27.16], [4.26, 7.65, 25.99], [3.0, 6.44, 24.83], [2.58, 8.14, 22.58], [3.0, 6.44, 20.3], [4.26, 7.65, 19.14], [2.59, 8.13, 17.99], [0.91, 8.62, 29.4], [5.93, 0.88, 27.16], [7.61, 0.39, 25.99], [0.9, 8.62, 24.83], [5.93, 0.88, 22.58], [0.91, 8.63, 20.29], [7.61, 0.4, 19.12], [5.93, 0.89, 17.97]], "largest_force_eV_per_A": 0.019}, "run_times": ["structure search with the learned potential PET-MAD and D3 (140 atoms): 144 s on 16 vCPUs (AMD EPYC).", "r²SCAN+rVV10 relaxation of a slab in our DFT code, 4 runs (104 to 140 atoms): 136 to 570 s each on 16 vCPUs (Intel Xeon).", "r²SCAN+rVV10 single point of a slab in our DFT code, 4 runs (104 to 140 atoms): 192 to 930 s each on 16 vCPUs (Intel Xeon).", "r²SCAN+rVV10 relaxation of a slab in our DFT code (36 atoms): 207 s on 16 vCPUs (Intel Xeon).", "r²SCAN+rVV10 single point of a slab in our DFT code (36 atoms): 259 s on 16 vCPUs (Intel Xeon)."]}